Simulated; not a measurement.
{"formula": "MgCo2B2", "space_group": "I4/mmm", "property": "surface energy and work function", "of": {"face": "(1 0 3)", "termination": "Co, with B at 0.23 Å beneath it as cut"}, "method": {"name": "r²SCAN on a slab", "program": "dft", "known_error": "In our r²SCAN tests, work functions were 0.2 eV too low on average and up to 0.7 (37 faces of 16 crystals), and five elements' mean surface energies within 21% of measurement; compounds' are untested."}, "notes": ["The slab has no spin, so any moment that Co would take up at the face is left out.", "The surface stress is rough: in our test on one face of a metal, it went from 0.8 to 1.9 N/m with the mesh and the thickness.", "The slab is bare and stoichiometric. A learned potential (PET-OMat) chose its cut and starting positions, from which r²SCAN relaxed it. A reconstruction may have been missed, and no other thickness was tried.", "The remaining notes are on the crystal's structure and ground state.", "r²SCAN puts the magnetic metals Cr, Fe and Co too low in energy beside many of their compounds, so one that has been made can seem unstable, most of all where that element is among its competing phases."], "structure": {"cell": {"a": 3.435, "c": 8.158}, "sites": [["Mg", "2a", 0, 0, 0], ["Co", "4d", 0, 0.5, 0.25], ["B", "4e", 0, 0, 0.3811]], "relaxed_in": "r²SCAN", "starting_structure": "a calculated one from the Open Quantum Materials Database", "slab": {"atoms": 30, "thickness_A": 12.8, "surface_cell": {"a": 3.44, "b": 6.79, "gamma": 104.6}}}, "values": {"surface_energy_J_per_m2": 2.23, "work_function_eV": 4.65, "tensile_surface_stress_averaged_over_directions_N_per_m": 1.1, "outer_atoms_move_out_from_slab_middle_A": {"Co": -0.04}}, "ground_state": {"method": "r²SCAN", "program": "dft", "energy_above_hull_meV_per_atom": 13, "magnetic_order": "none"}, "notes_on_the_results": {"notes": ["The cut breaks 26.6 Mg–Co (2.67 Å), 17.7 Mg–B (2.62 Å), 8.9 Co–B (2.02 Å), 8.9 Co–Co (2.43 Å) and 4.4 B–B (1.94 Å) bonds per nm², for the two new faces together."]}, "run_times": {"this_property": ["The learned potential PET-OMat, first guess at the structure, which DFT may not use (5 atoms): 13 s on 4 vCPUs (AMD EPYC).", "The learned potential PET-OMat, screening and relaxations of candidate slabs, 3 runs (at most 112 atoms): from 36 s (1 face) to 2.5 min (12 faces) on 16 vCPUs, summing to 3.7 min.", "r²SCAN relaxation in a fixed cell, 5 runs (cell with vacuum, 5 steps): from 13 s (20 atoms, 121 k-points) to 54 s (25 atoms, 121 k-points) on 16 vCPUs, summing to 2.7 min.", "r²SCAN single point, 7 runs: from 20 s (40 atoms, 144 k-points, cell with vacuum) to 71 s (50 atoms, 96 k-points, cell with vacuum) on 16 vCPUs, summing to 4.0 min.", "r²SCAN single point, 3 runs (5 atoms): from 10 s (16×16×16 k-mesh) to 41 s (3,968 k-points) on 4 vCPUs (AMD EPYC), summing to 83 s.", "Together these used 2.9 vCPU-hours.", "These runs were for 5 cuts of its faces together."]}}